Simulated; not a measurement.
{"formula": "Mn(OH)Cl", "space_group": "Pnma", "property": "surface energy and band edges", "of": {"face": "(1 0 1)", "termination": "Cl, with Cl at 0.90 Å and H at 1.02 Å beneath it as cut"}, "method": {"name": "r²SCAN+U+rVV10 (U = 1.7 eV on Mn) on a slab, with HSE06 for the band edges that are marked so", "program": "dft", "known_error": "Magnets with a gap are untested, and on ten faces of other crystals ionisation energies were on average 0.8 eV too low in r²SCAN and 0.4 eV off in HSE06, and up to 1.7 and 1.1 too low. No slab in those tests had a U."}, "notes": ["The slab was started in the crystal's magnetic order, and no other was tried at the face.", "The band edges are the crystal's own, and leave out the face's states in the gap.", "Layers, chains or molecules can stay where the learned potential left them, with forces under the limit, so the outer atoms' moves are unsure.", "The moments are sizes, for each element's outermost atoms, however deep those lie. Each is within a sphere whose radius is about 0.4 of its atom's shortest bond, so a change in that bond at the face changes the value by that alone.", "The cut breaks 14.0 Mn–Cl (2.54 to 2.65 Å) bonds per nm², for the two new faces together.", "With a U, the d or f electrons at a face may have several states, and no other was sought.", "The slab is bare and stoichiometric. A learned potential (PET-OMat) chose its cut and starting positions, from which r²SCAN+U+rVV10 relaxed it, with its middle held. A reconstruction may have been missed.", "The remaining notes are on the crystal's structure and ground state.", "In our tests on oxides of divalent Mn or Ni, the gap in r²SCAN with a U was mostly too narrow, by up to 1.8 eV.", "r²SCAN+U+rVV10 can choose the wrong magnetic order, or give one to a crystal that really has none."], "caution": "Some of these results are doubtful; see the notes after them.", "structure": {"cell": {"a": 6.005, "b": 3.514, "c": 10.655}, "sites": [["Mn", "4c", 0.2246, 0.25, 0.0139], ["O", "4c", 0.4173, 0.25, 0.5929], ["H", "4c", 0.4296, 0.25, 0.6834], ["Cl", "4c", 0.0863, 0.25, 0.3616]], "relaxed_in": "r²SCAN+U+rVV10 (U = 1.7 eV on Mn)", "starting_structure": "a calculated one from the Open Quantum Materials Database", "slab": {"atoms": 96, "thickness_A": 15.7, "surface_cell": {"a": 7.03, "b": 12.73, "gamma": 106.1}}}, "values": {"surface_energy_J_per_m2": 0.52, "ionisation_energy_eV": 6.68, "electron_affinity_eV": 2.88, "ionisation_energy_hse06_eV": 7.29, "electron_affinity_hse06_eV": 2.57, "gap_at_face_eV": 3.27, "filled_surface_states_above_valence_top_eV": 0.53, "tensile_surface_stress_averaged_over_directions_N_per_m": 0.7, "outer_atoms_move_out_from_slab_middle_A": {"Cl": -0.18}, "moment_within_spheres_of_topmost_atoms_μB": {"Mn": 4.19}, "their_moment_within_spheres_in_the_crystal_μB": {"Mn": 4.2}}, "ground_state": {"method": "r²SCAN+U+rVV10", "program": "dft", "energy_above_hull_meV_per_atom": 0, "magnetic_order": "antiferromagnetic"}, "notes_on_the_results": {"notes": ["Relaxing moves Cl atoms by up to 1.9 Å, so the values are of a face that has rearranged, and may no longer end as it was cut.", "The surface stress isn't converged with thickness: a thinner slab gives 0.4 N/m.", "Another cut of this face gives 0.52 J/m²."]}, "run_times": {"this_property": ["The learned potential PET-OMat, first guess at the structure, which DFT may not use (32 atoms): 18 s on 4 vCPUs (Intel Xeon).", "The learned potential PET-OMat, screening and relaxations of candidate slabs, 4 runs: from 3.4 min (at most 96 atoms, 1 face) to 15 min (at most 200 atoms, 6 faces) on 16 vCPUs (AMD EPYC), summing to 27 min.", "r²SCAN+U+rVV10 relaxation in a fixed cell, 10 runs (spin-polarised, cell with vacuum): from 26 s (32 atoms, 9 k-points, 4 steps) to 2.4 min (96 atoms, 6 k-points, 8 steps) on 16 vCPUs (AMD EPYC), summing to 14 min.", "r²SCAN+U+rVV10 single point, 17 runs (spin-polarised): from 9 s (32 atoms, 24 k-points) to 61 s (96 atoms, 6 k-points, cell with vacuum) on 16 vCPUs (AMD EPYC), summing to 9.4 min.", "r²SCAN+U+rVV10 single point (32 atoms, 4 k-points, spin-polarised, cell with vacuum): 29 s on 4 vCPUs (AMD EPYC).", "r²SCAN+U+rVV10 single point with band energies, 7 runs (spin-polarised): from 6 s (32 atoms, 12 k-points, bands at 1 k-point) to 3.2 min (96 atoms, 6 k-points, bands at 17 k-points, cell with vacuum) on 16 vCPUs (AMD EPYC), summing to 12 min.", "HSE06 single point with band energies (32 atoms, 12 k-points, bands at 2 k-points, spin-polarised): 52 s on 16 vCPUs (AMD EPYC).", "HSE06 single point, 5 runs (spin-polarised, cell with vacuum): from 38 s (32 atoms, 4 k-points) to 3.4 min (64 atoms, 4 k-points) on 16 vCPUs (AMD EPYC), summing to 10 min.", "Together these used 20 vCPU-hours.", "These runs were for 5 cuts of its faces together."]}}